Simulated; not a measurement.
{"formula": "Ti3VZn4", "space_group": "Pmmm", "property": "electric field gradients and quadrupole couplings", "method": {"name": "r²SCAN", "program": "dft", "known_error": "In our tests on 74 crystals, none a known magnet or with a U, 83 quadrupole couplings lay typically 10% from the measured ones, but small ones can be far off, and in four salts with nearly degenerate d orbitals Fe's Mössbauer splittings were mostly 1.6 to 3 times too large."}, "notes": ["The gradients are for atoms at rest. Vzz is the tensor's principal value of largest size. A coupling is the size of eQVzz/h, for the isotope's tabulated quadrupole moment Q (Stone, IAEA, INDC(NDS)-0833, 2021). A site's number counts its element's sites in the structure's order.", "The remaining notes are on the crystal's structure and ground state.", "r²SCAN can give a metal moments that are too large, or that the real one lacks, and can choose the wrong order."], "caution": "Some of these results are doubtful; see the notes after them.", "values": {"sites": {"Ti1": {"Vzz_1e21_V_per_m2": -1.88, "asymmetry": 0.61, "isotope": "49Ti", "quadrupole_coupling_size_MHz": 11.2, "highest_NQR_line_MHz": 2.31}, "Ti2": {"Vzz_1e21_V_per_m2": 2.12, "asymmetry": 0.3, "isotope": "49Ti", "quadrupole_coupling_size_MHz": 12.7, "highest_NQR_line_MHz": 2.69}, "V": {"Vzz_1e21_V_per_m2": 1.12, "asymmetry": 0.15, "Vzz_axis": "along b", "isotope": "51V", "quadrupole_coupling_size_MHz": 1.4, "highest_NQR_line_MHz": 0.3}, "Zn1": {"Vzz_1e21_V_per_m2": -4.79, "asymmetry": 0.11, "isotope": "67Zn", "quadrupole_coupling_size_MHz": 14.1, "highest_NQR_line_MHz": 4.23}, "Zn2": {"Vzz_1e21_V_per_m2": -5.24, "asymmetry": 0.14, "isotope": "67Zn", "quadrupole_coupling_size_MHz": 15.4, "highest_NQR_line_MHz": 4.62}, "Zn3": {"Vzz_1e21_V_per_m2": -5.17, "asymmetry": 0.07, "isotope": "67Zn", "quadrupole_coupling_size_MHz": 15.3, "highest_NQR_line_MHz": 4.57}}}, "structure": {"cell": {"a": 3.959, "b": 3.909, "c": 7.75}, "sites": [["Ti", "1a", 0, 0, 0], ["Ti", "2r", 0, 0.5, 0.2545], ["V", "1c", 0, 0, 0.5], ["Zn", "1f", 0.5, 0.5, 0], ["Zn", "1h", 0.5, 0.5, 0.5], ["Zn", "2s", 0.5, 0, 0.2558]], "relaxed_in": "r²SCAN", "starting_structure": "a calculated one from the Alexandria database"}, "ground_state": {"method": "r²SCAN", "program": "dft", "energy_above_hull_meV_per_atom": 32, "magnetic_order": "antiferromagnetic"}, "notes_on_the_results": {"notes": ["By Löwdin's projections, V's d orbitals hold 4.12 electrons, and dxy + dx²−y² − (dxz + dyz)/2 − dz² is +0.08, with z along the axis of Vzz. These counts move charge from anions to cations, so they compare only between sites with like neighbours, and to about 0.03 electron. A positive imbalance makes Vzz more positive, but uneven p orbitals, which aren't counted, often outweigh it.", "At Ti1, Ti2, Zn1, Zn2 and Zn3, a coarser mesh of k-points may change the gradient by up to a quarter, or by 0.04 × 10²¹ V/m² where it is small.", "The gradients are those of the magnetic state, whose order, uneven filling of the orbitals or slight distortion can give a site a gradient or an asymmetry that the structure's symmetry forbids. Where it makes a site's atoms differ, the largest is given. Vzz runs from +1.29 to +2.12 at Ti2 and from −5.17 to −4.86 at Zn3. An NQR line leaves out the hyperfine field of that order, which would split it.", "The remaining notes are on the crystal's structure and ground state.", "In its magnetic order, a distortion shifts atoms by up to 0.01 Å, which is averaged out in the structure that is given."]}, "run_times": {"this_property": ["r²SCAN single point with electric field gradients, 2 runs (16 atoms, spin-polarised): 60 s (400 k-points) and 91 s (792 k-points) on 16 vCPUs (AMD EPYC).", "r²SCAN single point (16 atoms, 400 k-points, spin-polarised): 65 s on 16 vCPUs (AMD EPYC).", "Together these used 58 vCPU-minutes."]}}